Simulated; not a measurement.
{"formula": "CaMnSnBr6", "space_group": "P-31c", "property": "refractive index and optical absorption", "method": {"name": "r²SCAN+U+rVV10 by independent particles, moved to HSE06's gap, without excitons, local fields, phonons or spin–orbit coupling", "program": "dft", "known_error": "We have no test on magnets, and in our tests on 54 other crystals with direct gaps over 1.2 eV, it missed the refractive index measured below the gap by 3% on average."}, "notes": ["In a magnet one shift for all transitions is crude, and those within an ion's own shell, which colour many such crystals, are missing.", "Spin–orbit coupling, which is left out, narrows the band gap by an estimated 0.20 eV, and may move the onsets by as much.", "The onsets share the error of HSE06's gap. We have no test on such magnets, and in our tests on 44 magnetic insulators of 3d metals HSE06 missed the measured gap by 0.7 eV on average.", "Coordinates of k are in the reciprocal axes of the conventional cell.", "The remaining notes are on the crystal's structure and ground state.", "In our tests on five chlorides and bromides, the gap in r²SCAN with a U was up to 1.5 eV too narrow.", "With spin–orbit coupling a gap in r²SCAN+U+rVV10 is usually too narrow, so it needn't be nearer the real one than the gap without.", "r²SCAN+U+rVV10 can choose the wrong magnetic order, or give one to a crystal that really has none."], "structure": {"cell": {"a": 7.085, "c": 12.779}, "sites": [["Ca", "2c", "1/3", "2/3", 0.25], ["Mn", "2d", "2/3", "1/3", 0.25], ["Sn", "2b", 0, 0, 0], ["Br", "12i", 0.0195, 0.3609, 0.6277]], "relaxed_in": "r²SCAN+U+rVV10 (U = 1.7 eV on Mn)", "starting_structure": "a calculated one from the Alexandria database"}, "values": {"refractive_index_at_long_wavelengths": 2.07, "electronic_permittivity": 4.29, "refractive_index_at_589_nm": 2.17, "refractive_index_at_589_nm_by_polarisation": {"across c": 2.18, "along c": 2.16}, "birefringence_at_long_wavelengths": 0.016, "birefringence_at_589_nm": 0.016, "abbe_number": 14, "onset_of_direct_absorption_at_1_per_μm_eV": 3.59, "onset_above_band_gap_eV": 0.05, "onset_of_direct_absorption_at_10_per_μm_eV": 3.82, "direct_absorption_at_589_nm_per_μm": 0, "efficiency_of_an_ideal_solar_cell_0.5_μm_thick_by_direct_absorption_percent": 0.9}, "ground_state": {"method": "r²SCAN+U+rVV10", "program": "dft", "energy_above_hull_meV_per_atom": 37, "magnetic_order": "antiferromagnetic"}, "notes_on_the_results": {"notes": ["Every transition is moved up by 0.50 eV, which makes the least direct gap 3.55 eV, as in HSE06. The band gap in HSE06 is 3.53 eV, and without phonons nothing is absorbed between the two.", "The transition across r²SCAN+U+rVV10's least direct gap, at a point near k = (0.33, 0.33, 0.49), is weak: its Kane energy 2|p|²/m is 0.98 eV, as a mean over polarisations (1.5 across c and 0.00 along c). The first transition at that point whose mean Kane energy is 1 eV or more lies 0.37 eV higher.", "Some polarisation reaches 1 per μm at 3.57 eV, and at 3.77 eV all of them do, a spread of 0.20 eV. By axis, it is first reached at 3.57 eV across c and 3.77 eV along c.", "Up to 11 eV, the mean ε₂, smoothed by 0.1 eV, has peaks of 4.8 at 4.3 eV, 5.7 at 6.0 eV and 4.1 at 9.1 eV."]}, "run_times": {"this_property": ["HSE06 single point with band energies (18 atoms, 12 k-points, bands at 4 k-points, spin-polarised): 1.8 min on 16 vCPUs (Intel Xeon).", "PBEsol+U single point (18 atoms, 2×2×2 k-mesh, spin-polarised): 15 s on 4 vCPUs (Intel Xeon).", "HSE06 single point (18 atoms, 12 k-points, spin-polarised): 40 s on 16 vCPUs (Intel Xeon).", "r²SCAN+U+rVV10 single point with independent-particle optics (18 atoms, 75 k-points, 198 bands, k·p interpolation between the k-points, spin-polarised): 2.1 min on 16 vCPUs (Intel Xeon).", "r²SCAN+U+rVV10 single point with independent-particle optics (18 atoms, 75 k-points, 1 k-point for the optics, 61 empty bands, spin-polarised): 64 s on 16 vCPUs (Intel Xeon).", "Together these used 91 vCPU-minutes."]}}